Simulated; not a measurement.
{"formula": "Sr3CaF8", "space_group": "I4/mmm", "property": "infrared spectrum", "method": {"name": "r²SCAN, from the harmonic vibrations at Γ and the Born charges", "program": "dft", "known_error": "In our tests of r²SCAN on 200 measured infrared and Raman lines of 41 crystals, half of the frequencies were within 1.6% and nine in ten within 7%, soft ones worst, but no intensity was compared with a measurement."}, "notes": ["By symmetry, the optical modes are 2A1g + 2B1g + 2B2g + 4Eg, seen in Raman spectra alone; 4A2u + 5Eu, seen in infrared spectra alone; and A1u + A2g + 2B1u + B2u, seen in neither.", "Only a few kinds of bond are examined in naming a mode's motion, so it may also stretch others.", "The lines are at their harmonic, transverse frequencies. Stability away from Γ wasn't calculated. Intensities are areas, averaged over directions and for a mole of the formula as it's written. A relative one has the largest as 100, and is null where symmetry forbids the line. Brackets give the direction of the field that is absorbed. Only the main shares of the kinetic energy are given.", "The remaining notes are on the crystal's structure and ground state.", "The gap of a halide in r²SCAN is typically 25 to 35% too narrow, by our tests."], "values": {"infrared_active_lines": 9, "strongest_line_cm-1": 228, "its_intensity_km_per_mol": 1315, "total_intensity_km_per_mol": 2727, "highest_polar_longitudinal_frequency_cm-1": 409, "lines": [{"frequency_cm-1": 129, "symmetry": "B1u", "relative_intensity": null, "raman_active": false, "kinetic_energy": "F 100%", "motion": "stretches Ca–F"}, {"frequency_cm-1": 137, "symmetry": "B1g", "relative_intensity": null, "raman_active": true, "kinetic_energy": "Sr 98%"}, {"frequency_cm-1": 137, "symmetry": "Eu (⊥ c)", "relative_intensity": 0, "raman_active": false, "kinetic_energy": "Sr 88%"}, {"frequency_cm-1": 155, "symmetry": "A2u (∥ c)", "relative_intensity": 0, "raman_active": false, "kinetic_energy": "Sr 70%, Ca 27%"}, {"frequency_cm-1": 162, "symmetry": "B2g", "relative_intensity": null, "raman_active": true, "kinetic_energy": "F 100%"}, {"frequency_cm-1": 170, "symmetry": "B1u", "relative_intensity": null, "raman_active": false, "kinetic_energy": "F 100%", "motion": "stretches Sr–F"}, {"frequency_cm-1": 173, "symmetry": "Eg", "relative_intensity": null, "raman_active": true, "kinetic_energy": "Sr 86%"}, {"frequency_cm-1": 186, "symmetry": "A2g", "relative_intensity": null, "raman_active": false, "kinetic_energy": "F 100%", "motion": "stretches Sr–F"}, {"frequency_cm-1": 187, "symmetry": "Eg", "relative_intensity": null, "raman_active": true, "kinetic_energy": "F 92%"}, {"frequency_cm-1": 194, "symmetry": "A1u", "relative_intensity": null, "raman_active": false, "kinetic_energy": "F 100%", "motion": "stretches Sr–F"}, {"frequency_cm-1": 209, "symmetry": "Eu (⊥ c)", "relative_intensity": 26, "raman_active": false, "kinetic_energy": "Sr 43%, Ca 33%, F 24%"}, {"frequency_cm-1": 223, "symmetry": "A2u (∥ c)", "relative_intensity": 55, "raman_active": false, "kinetic_energy": "F 60%, Sr 40%", "motion": "stretches Sr–F"}, {"frequency_cm-1": 228, "symmetry": "Eu (⊥ c)", "relative_intensity": 100, "raman_active": false, "kinetic_energy": "Ca 49%, F 46%", "motion": "stretches Ca–F"}, {"frequency_cm-1": 243, "symmetry": "Eg", "relative_intensity": null, "raman_active": true, "kinetic_energy": "F 94%", "motion": "stretches Sr–F"}, {"frequency_cm-1": 244, "symmetry": "A2u (∥ c)", "relative_intensity": 12, "raman_active": false, "kinetic_energy": "Ca 63%, Sr 29%", "motion": "stretches Ca–F"}, {"frequency_cm-1": 269, "symmetry": "Eu (⊥ c)", "relative_intensity": 10, "raman_active": false, "kinetic_energy": "F 97%", "motion": "stretches Sr–F"}, {"frequency_cm-1": 298, "symmetry": "B2g", "relative_intensity": null, "raman_active": true, "kinetic_energy": "F 100%", "motion": "stretches Sr–F"}, {"frequency_cm-1": 299, "symmetry": "Eg", "relative_intensity": null, "raman_active": true, "kinetic_energy": "F 100%", "motion": "stretches Sr–F"}, {"frequency_cm-1": 302, "symmetry": "Eu (⊥ c)", "relative_intensity": 2, "raman_active": false, "kinetic_energy": "F 96%", "motion": "stretches Sr–F"}, {"frequency_cm-1": 311, "symmetry": "A2u (∥ c)", "relative_intensity": 2, "raman_active": false, "kinetic_energy": "F 97%"}, {"frequency_cm-1": 324, "symmetry": "B1g", "relative_intensity": null, "raman_active": true, "kinetic_energy": "F 98%", "motion": "stretches Sr–F"}, {"frequency_cm-1": 343, "symmetry": "A1g", "relative_intensity": null, "raman_active": true, "kinetic_energy": "F 100%", "motion": "stretches Ca–F and Sr–F"}, {"frequency_cm-1": 353, "symmetry": "B2u", "relative_intensity": null, "raman_active": false, "kinetic_energy": "F 100%", "motion": "stretches Sr–F"}, {"frequency_cm-1": 366, "symmetry": "A1g", "relative_intensity": null, "raman_active": true, "kinetic_energy": "F 100%", "motion": "stretches Sr–F"}]}, "structure": {"cell": {"a": 5.707, "c": 11.401}, "sites": [["Sr", "2a", 0, 0, 0], ["Sr", "4d", 0, 0.5, 0.25], ["Ca", "2b", 0, 0, 0.5], ["F", "16m", 0.243, 0.243, 0.3781]], "relaxed_in": "r²SCAN", "starting_structure": "a calculated one from the Alexandria database"}, "ground_state": {"method": "r²SCAN", "program": "dft", "energy_above_hull_meV_per_atom": 10, "magnetic_order": "none"}, "notes_on_the_results": {"notes": ["The Born charges, as means over directions and each element's atoms, are 2.39 for Sr, 2.36 for Ca and −1.19 for F."]}, "run_times": {"this_property": ["r²SCAN DFPT Γ-point phonons, permittivity and Born charges with their ground state (12 atoms, 75 k-points, further k-points of its own for the field's response): 17 s on 16 vCPUs (Intel Xeon)."]}}